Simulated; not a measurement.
{"material": "amorphous SiO₂/largely crystalline HfO₂ with an oxide layer of 75% Al and 25% P", "family": "dipole layers between amorphous silica and largely crystalline hafnia", "design": {"dopant": "Al", "codopant": "P", "share": 25}, "added_cations_1e14_per_cm2": {"Al": 5.44, "P": 1.81}, "method": "Learned potentials made this structure. NEP89 quenched the two films, and PET-MAD relaxed them, and then, with every mass set to 25 u, melted the middle of the stack at 5000 K, held it at 3200 K for 4.5 ps, cooled it to 1400 K in 9 ps and then to 100 K, and relaxed it. r²SCAN at 500 eV (PAW, Γ point, dipole correction) then relaxed it for up to 12 steps, towards 0.12 eV/Å. Atoms tagged 0 stayed where the potentials put them, and those tagged 2 moved as one body. The undoped stacks' and crystalline oxides' values were calculated beforehand in the DFT code, with the same PAW files. A threshold shift is the vacuum step of a blank, which is the same stack with a layer of HfO₂, less this stack's. In trials with P alone, no chain of bonds joined the silica to the hafnia in 3 of 16 cells. The shift of such a cell is that of two separate faces with the oxide between them, and not of a bonded gate stack.", "check_against_measurements": "This method missed its check: for six elements, differences between mean shifts were 0.32 V off, where 0.25 was allowed and predicting no change gives 0.44. That supports a large change's direction, and not its size. The other quantities are unchecked. Measured with Al alone, in other stacks: +40 mV for each 10¹⁴/cm² (Suarez-Segovia et al., IEEE Electron Device Letters), and +0.12 V for 0.56 nm of its oxide (Zheng et al., IEEE Transactions on Electron Devices, 2022). No measured shift was compared for P.", "limits": "There is no silicon channel, gate metal or fixed charge, and the layer was put at the interface by hand. The potentials have no explicit long-range electrostatics. PET-MAD's energies favour large dipoles more than r²SCAN's do, so it probably exaggerates differences between layers. The slab's free faces can set its gap. The melt's height is fixed by an assumed volume for each oxide, which the added thickness mostly repeats.", "note": "This is one small glass. Its step scatters from glass to glass by 0.6 to 1.2 V, depending on the layer, so only the mean of many is a prediction. A state's shares are as the DFT code divides it among the atoms, and another division would give other shares.", "zero_of_the_shifts": "The blank only adds HfO₂ to HfO₂, which should shift nothing, yet its vacuum step lies 0.26 ± 0.05 V from that of the stack with no layer, for an unknown cause. So the zero of these shifts is unsure by about that much, and those from the blank were mostly more negative than the measured ones.", "threshold_shift_of_all_cells_V": {"mean": 0.041, "standard_error": 0.094, "cells": 127, "mean_from_the_stack_with_no_layer": 0.302}, "r2SCAN": {"vacuum_step_hafnia_less_silica_eV": -2.43, "slab_gap_eV": 3.909, "highest_filled_state_shares": {"Si": 0.03, "O": 0.96, "Hf": 0.01, "Al": 0.01, "P": 0.0}, "lowest_empty_state_shares": {"Si": 0.0, "O": 0.39, "Hf": 0.61, "Al": 0.0, "P": 0.0}, "threshold_shift_V": 0.578, "largest_force_left_eV_per_angstrom": 0.078, "dopants": {"Al": {"effective_coordination_number": 3.92, "oxygen_bond_angstrom": 1.753, "share_of_its_oxygens_on_Si": 0.25, "share_of_its_oxygens_on_Hf": 0.5}, "P": {"effective_coordination_number": 3.98, "oxygen_bond_angstrom": 1.535, "share_of_its_oxygens_on_Si": 0.0, "share_of_its_oxygens_on_Hf": 0.5}}, "Si_O_Si_bridges": 43, "oxygens_on_one_Si": 10, "O_O_bonds": 0}, "structure_from_the_learned_potentials": {"cell_angstrom": [10.5, 10.5, 29.0], "elements": "Si Si Si O O O O O Si O O O O O O O O O Si O Si O O O Si O O O O O Si O Si O O Si Si O Si Si Si O O O Si O O O Si O O Si O Si Si O O O O O O O O Si O O O Si Si O Si Si Hf O O Hf Hf O Hf O O O O O O Hf O Hf O Hf Hf O O Hf Hf O O O O Hf O O Hf O O O O Hf Hf Hf O Hf O O O O O Hf O O O O O Hf O Hf Hf O Hf O O O Hf O Hf O O O O O Hf O O O Al O O O O P O O Al P O O Al Al Al O O O O O O Al", "tags": "1010001100100101101101001010101101011000111101100110110100011001010110001221222122211212222212121222111211211122111121211121212211112222212111211111111111111111111111", "positions_angstrom": [[4.107, 8.948, 12.345], [5.356, 6.507, 5.882], [5.384, 1.84, 9.267], [4.18, 5.397, 5.721], [1.628, 4.806, 5.649], [1.114, 8.47, 7.816], [4.723, 2.84, 10.385], [2.55, 2.13, 13.307], [8.049, 5.33, 6.094], [6.78, 2.412, 8.547], [8.55, 0.565, 12.572], [6.089, 2.103, 6.03], [2.906, 4.525, 7.945], [0.993, 0.152, 12.833], [0.042, 10.028, 6.017], [8.159, 2.292, 10.603], [5.074, 4.646, 12.47], [6.75, 5.894, 5.288], [2.942, 5.612, 9.137], [5.673, 9.104, 11.908], [1.043, 8.726, 6.224], [5.748, 8.258, 9.565], [2.514, 9.02, 5.664], [9.442, 9.755, 8.35], [0.561, 1.639, 9.653], [4.476, 9.098, 7.568], [3.236, 7.972, 11.359], [7.927, 3.803, 6.602], [3.488, 10.435, 12.186], [8.487, 1.21, 6.799], [9.082, 3.671, 10.496], [1.918, 1.398, 10.591], [0.017, 8.71, 8.974], [8.916, 4.36, 11.901], [3.513, 2.834, 6.008], [2.238, 0.946, 12.173], [8.553, 0.762, 10.968], [0.571, 7.324, 5.563], [4.574, 1.642, 6.381], [4.758, 7.742, 8.402], [2.439, 1.944, 14.943], [10.054, 0.58, 10.374], [5.497, 0.45, 10.058], [3.025, 0.476, 15.21], [0.358, 5.767, 6.002], [0.059, 3.128, 10.007], [0.898, 8.625, 10.4], [5.62, 6.753, 7.464], [9.351, 6.058, 8.528], [1.642, 6.072, 9.987], [8.777, 4.83, 9.412], [4.083, 9.208, 5.987], [4.226, 5.284, 10.051], [1.826, 5.05, 12.934], [9.804, 0.37, 7.221], [9.571, 7.421, 9.303], [4.896, 7.964, 5.263], [0.142, 5.61, 7.623], [4.504, 1.344, 7.986], [7.738, 9.96, 10.42], [2.622, 4.211, 11.727], [0.369, 1.413, 7.926], [4.37, 0.25, 5.563], [4.189, 4.166, 11.21], [9.456, 5.36, 5.267], [1.361, 6.558, 12.408], [3.315, 7.041, 8.568], [1.755, 7.35, 11.035], [6.175, 9.551, 10.442], [8.207, 6.273, 7.414], [3.06, 4.377, 6.322], [7.349, 2.369, 7.01], [4.724, 4.488, 14.389], [9.929, 5.14, 23.681], [6.433, 7.946, 23.736], [8.217, 1.215, 19.313], [1.183, 9.098, 23.305], [9.931, 10.389, 23.682], [8.18, 3.847, 23.31], [6.499, 6.198, 20.171], [1.181, 7.628, 21.915], [1.18, 5.103, 21.723], [2.93, 5.14, 23.677], [2.872, 8.719, 16.824], [9.413, 10.314, 15.403], [2.931, 1.264, 22.207], [10.373, 8.841, 18.744], [8.183, 9.096, 23.31], [6.428, 2.697, 23.737], [6.43, 1.26, 22.212], [1.181, 3.848, 23.305], [8.179, 2.376, 21.923], [8.402, 3.108, 14.433], [2.932, 6.514, 22.207], [8.094, 4.944, 19.608], [4.69, 10.353, 21.724], [3.3, 3.842, 19.18], [2.932, 7.95, 23.732], [4.686, 5.104, 21.725], [4.682, 3.847, 23.307], [2.935, 1.21, 19.996], [1.366, 0.979, 17.925], [1.078, 10.237, 19.518], [8.182, 7.627, 21.921], [4.711, 6.268, 17.911], [8.593, 5.419, 17.687], [8.18, 5.1, 21.727], [9.809, 7.164, 17.833], [6.581, 5.679, 17.016], [9.837, 10.034, 13.569], [4.684, 7.628, 21.919], [9.929, 1.261, 22.21], [2.791, 9.126, 19.667], [6.296, 4.316, 18.536], [1.309, 6.484, 18.027], [2.977, 6.251, 20.04], [8.18, 10.351, 21.727], [4.811, 5.151, 19.611], [6.43, 5.138, 23.684], [7.414, 7.508, 17.507], [6.496, 3.952, 15.843], [5.485, 9.168, 16.098], [1.18, 10.353, 21.723], [1.352, 5.034, 19.426], [9.934, 7.949, 23.733], [4.552, 10.476, 19.641], [4.685, 9.098, 23.308], [1.179, 2.376, 21.916], [2.951, 2.302, 17.958], [4.239, 0.716, 17.714], [6.296, 1.046, 20.039], [9.963, 5.965, 19.848], [6.432, 6.511, 22.211], [4.682, 2.378, 21.918], [9.93, 6.512, 22.209], [6.432, 10.388, 23.686], [2.932, 10.39, 23.676], [0.94, 2.161, 15.539], [2.929, 2.7, 23.731], [9.624, 7.459, 15.862], [3.217, 7.662, 18.343], [9.995, 0.895, 20.115], [9.932, 2.699, 23.734], [5.143, 8.779, 18.767], [5.632, 7.935, 14.796], [0.539, 4.342, 13.565], [8.6, 5.82, 14.31], [9.142, 1.7, 17.457], [3.391, 2.951, 15.932], [6.989, 2.77, 14.916], [1.006, 3.502, 18.125], [5.511, 6.209, 15.271], [9.327, 4.373, 13.539], [8.794, 7.309, 14.554], [4.274, 8.35, 13.825], [7.417, 7.996, 14.638], [6.448, 8.932, 17.59], [0.266, 2.189, 17.136], [3.895, 10.026, 16.309], [2.93, 5.161, 14.13], [8.51, 3.105, 19.539], [5.856, 2.733, 13.914], [7.534, 10.295, 17.836], [9.565, 8.037, 13.447], [7.009, 1.45, 15.674], [8.295, 0.565, 16.424]]}, "structure_after_r2SCAN": {"cell_angstrom": [10.5, 10.5, 29.0], "elements": "Si Si Si O O O O O Si O O O O O O O O O Si O Si O O O Si O O O O O Si O Si O O Si Si O Si Si Si O O O Si O O O Si O O Si O Si Si O O O O O O O O Si O O O Si Si O Si Si Hf O O Hf Hf O Hf O O O O O O Hf O Hf O Hf Hf O O Hf Hf O O O O Hf O O Hf O O O O Hf Hf Hf O Hf O O O O O Hf O O O O O Hf O Hf Hf O Hf O O O Hf O Hf O O O O O Hf O O O Al O O O O P O O Al P O O Al Al Al O O O O O O Al", "tags": "1010001100100101101101001010101101011000111101100110110100011001010110001221222122211212222212121222111211211122111121211121212211112222212111211111111111111111111111", "positions_angstrom": [[4.163, 8.854, 12.298], [5.356, 6.507, 5.882], [5.399, 1.815, 9.254], [4.18, 5.397, 5.721], [1.628, 4.806, 5.649], [1.114, 8.47, 7.816], [4.728, 2.805, 10.364], [2.65, 1.997, 13.272], [8.049, 5.33, 6.094], [6.78, 2.412, 8.547], [8.609, 0.449, 12.543], [6.089, 2.103, 6.03], [2.906, 4.525, 7.945], [1.055, 0.058, 12.789], [0.042, 10.028, 6.017], [8.209, 2.252, 10.592], [5.125, 4.566, 12.437], [6.75, 5.894, 5.288], [2.96, 5.605, 9.129], [5.732, 9.056, 11.891], [1.043, 8.726, 6.224], [5.762, 8.244, 9.554], [2.514, 9.02, 5.664], [9.442, 9.755, 8.35], [0.595, 1.613, 9.634], [4.476, 9.098, 7.568], [3.275, 7.901, 11.313], [7.927, 3.803, 6.602], [3.538, 10.335, 12.134], [8.487, 1.21, 6.799], [9.119, 3.644, 10.468], [1.964, 1.346, 10.554], [0.017, 8.71, 8.974], [8.962, 4.336, 11.872], [3.513, 2.834, 6.008], [2.293, 0.846, 12.109], [8.594, 0.72, 10.945], [0.571, 7.324, 5.563], [4.574, 1.642, 6.381], [4.758, 7.742, 8.402], [2.539, 1.708, 14.882], [10.102, 0.545, 10.366], [5.529, 0.429, 10.051], [3.106, 0.231, 15.144], [0.358, 5.767, 6.002], [0.1, 3.098, 10.008], [0.899, 8.567, 10.421], [5.62, 6.753, 7.464], [9.351, 6.058, 8.528], [1.655, 6.022, 9.99], [8.802, 4.806, 9.397], [4.083, 9.208, 5.987], [4.244, 5.273, 10.047], [1.878, 4.966, 12.94], [9.804, 0.37, 7.221], [9.563, 7.424, 9.301], [4.896, 7.964, 5.263], [0.142, 5.61, 7.623], [4.504, 1.344, 7.986], [7.774, 9.933, 10.382], [2.664, 4.142, 11.723], [0.369, 1.413, 7.926], [4.37, 0.25, 5.563], [4.216, 4.128, 11.175], [9.456, 5.36, 5.267], [1.449, 6.489, 12.43], [3.315, 7.041, 8.568], [1.778, 7.291, 11.036], [6.21, 9.53, 10.422], [8.207, 6.273, 7.414], [3.06, 4.377, 6.322], [7.349, 2.369, 7.01], [4.764, 4.267, 14.32], [10.0, 4.626, 23.585], [6.503, 7.432, 23.641], [8.272, 0.781, 19.208], [1.253, 8.584, 23.21], [10.002, 9.876, 23.586], [8.25, 3.333, 23.214], [6.567, 5.75, 20.079], [1.252, 7.114, 21.819], [1.25, 4.589, 21.627], [3.0, 4.626, 23.581], [2.957, 8.351, 16.683], [9.504, 10.102, 15.259], [3.002, 0.75, 22.111], [10.421, 8.442, 18.678], [8.253, 8.583, 23.214], [6.498, 2.183, 23.642], [6.5, 0.747, 22.116], [1.251, 3.334, 23.209], [8.249, 1.862, 21.828], [8.45, 2.9, 14.288], [3.002, 6.0, 22.111], [8.161, 4.527, 19.492], [4.76, 9.839, 21.628], [3.394, 3.397, 19.077], [3.002, 7.436, 23.636], [4.757, 4.59, 21.629], [4.752, 3.333, 23.211], [2.972, 0.738, 19.929], [1.412, 0.575, 17.829], [1.15, 9.834, 19.421], [8.252, 7.113, 21.825], [4.758, 5.868, 17.792], [8.683, 5.066, 17.59], [8.25, 4.586, 21.631], [9.88, 6.797, 17.715], [6.653, 5.369, 16.902], [9.904, 9.83, 13.426], [4.754, 7.114, 21.823], [9.999, 0.747, 22.114], [2.841, 8.68, 19.522], [6.372, 3.958, 18.382], [1.37, 6.091, 17.929], [3.055, 5.817, 19.934], [8.25, 9.837, 21.631], [4.874, 4.729, 19.481], [6.501, 4.624, 23.588], [7.495, 7.166, 17.424], [6.553, 3.686, 15.709], [5.554, 8.874, 16.012], [1.25, 9.839, 21.627], [1.418, 4.631, 19.345], [10.004, 7.435, 23.637], [4.6, 10.028, 19.538], [4.755, 8.584, 23.212], [1.249, 1.862, 21.82], [3.003, 1.909, 17.829], [4.281, 0.324, 17.635], [6.365, 0.553, 19.947], [10.045, 5.521, 19.786], [6.503, 5.997, 22.115], [4.752, 1.864, 21.822], [10.0, 5.998, 22.113], [6.502, 9.874, 23.59], [3.003, 9.876, 23.58], [1.06, 1.918, 15.515], [2.999, 2.186, 23.635], [9.7, 7.275, 15.794], [3.246, 7.242, 18.172], [10.054, 0.474, 20.017], [10.002, 2.185, 23.638], [5.217, 8.373, 18.643], [5.702, 7.698, 14.676], [0.589, 4.236, 13.546], [8.635, 5.624, 14.322], [9.192, 1.354, 17.373], [3.503, 2.684, 15.88], [7.044, 2.526, 14.755], [1.051, 3.098, 18.095], [5.589, 5.981, 15.169], [9.377, 4.221, 13.5], [8.858, 7.121, 14.49], [4.33, 8.207, 13.763], [7.488, 7.816, 14.569], [6.518, 8.586, 17.475], [0.32, 1.809, 17.071], [3.951, 9.686, 16.18], [2.985, 5.01, 14.144], [8.46, 2.673, 19.459], [5.901, 2.506, 13.764], [7.591, 9.958, 17.669], [9.622, 7.812, 13.359], [7.083, 1.204, 15.511], [8.334, 0.287, 16.278]]}, "run_times": ["melt and quench of 2 cells with the learned potential PET-MAD, 64 runs (166 atoms): 2,057 to 5,194 s each on 4 vCPUs (AMD EPYC, Intel Xeon).", "r²SCAN relaxation, 127 runs (166 atoms): 99 to 726 s each on 16 vCPUs (AMD EPYC, Intel Xeon).", "HSE06 single point, 4 runs (166 atoms): 439 to 823 s each on 16 vCPUs (AMD EPYC, Intel Xeon)."]}